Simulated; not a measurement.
{"formula": "Nb4AlC3", "space_group": "P6_3/mmc", "property": "relaxed structure and ground state", "method": {"name": "vdW-DF2", "program": "VASP 6.6.1", "in_general": "The crystal is relaxed with density functional theory in VASP, a plane-wave PAW code, using vdW-DF2, a nonlocal van der Waals functional, with spin. DFT starts from a learned potential's guess (PET-MAD or PET-OMat) where that lies near the starting structure, and from the starting structure too where the guess goes far. A few collinear magnetic orders are tried wherever a moment survives, and the relaxation keeps the starting symmetry unless such an order lowers it. All this is at 0 K, for perfectly ordered crystals, without zero-point energy, spin–orbit coupling or a Hubbard U. VASP gives the energies, forces and stresses, and our own optimiser moves the atoms and the cell, with the stress corrected for the finite cutoff."}, "values": {"volume_Å3_per_atom": 13.71, "density_g_per_cm3": 6.58, "formation_energy_eV_per_atom": -0.464, "band_gap_eV": 0.0, "magnetic_order": "none"}, "structure": {"cell": {"a": 3.21, "c": 24.594}, "sites": [["Nb", "4e", 0, 0, 0.1579], ["Nb", "4f", "1/3", "2/3", 0.0555], ["Al", "2c", "1/3", "2/3", 0.25], ["C", "2a", 0, 0, 0], ["C", "4f", "1/3", "2/3", 0.6089]], "relaxed_in": "vdW-DF2", "starting_structure": "a calculated one from the Materials Project", "before_relaxation": {"space_group": "P6_3/mmc", "cell": {"a": 3.16, "c": 24.365}, "sites": [["Nb", "4e", 0, 0, 0.1572], ["Nb", "4f", "1/3", "2/3", 0.0552], ["Al", "2c", "1/3", "2/3", 0.25], ["C", "2a", 0, 0, 0], ["C", "4f", "1/3", "2/3", 0.6087]]}}, "notes_on_the_results": {"notes": ["Relaxed Nb₄AlC₃: space group P6_3/mmc, 16 atoms in the primitive cell, 13.71 Å³ per atom, 6.58 g/cm³", "Neighbours: Nb1 has 3 C at 2.21 Å, 3 Al at 2.93 Å and 9 Nb (3 at 3.13 and 6 at 3.21 Å). Nb2 has 6 C (3 at 2.27 and 3 at 2.30 Å) and 12 Nb (3 at 3.13, 6 at 3.21 and 3 at 3.30 Å) [NbC₆ octahedron]. Al has 6 Nb at 2.93 Å and 6 Al at 3.21 Å [anticuboctahedron]. C1 has 6 Nb at 2.30 Å. C2 has 6 Nb (3 at 2.21 and 3 at 2.27 Å).", "Formation energy: −0.464 eV per atom, from bcc Nb (space group Im-3m), fcc Al (space group Fm-3m) and graphite (space group P6_3/mmc).", "Magnetism: no moments. No lower state came from starting with parallel spins.", "Band gap (vdW-DF2): none, so it is a metal. The density of states at the Fermi level, averaged over about 0.1 eV, is 0.32 per eV per atom."]}, "run_times": {"this_calculation": ["VASP, vdW-DF2 single point, 4 runs (16 atoms): from 41 s (36 k-points, spin-polarised, light settings) to 2.0 min (200 k-points, spin-polarised, light settings) on 32 vCPUs, summing to 6.5 min.", "The learned potential PET-OMat, finite-difference Hessian to precondition DFT's relaxation (16 atoms): 11 s on 4 vCPUs (AMD EPYC).", "VASP, vdW-DF2 relaxation (16 atoms, 162 k-points, 4 steps): 11 min on 32 vCPUs (AMD EPYC).", "VASP, vdW-DF2 single point with band energies (16 atoms, 288 k-points, bands at 78 k-points): 4.2 min on 32 vCPUs (AMD EPYC).", "Together these used 12 vCPU-hours."]}}